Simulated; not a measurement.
{"formula": "TlCrO3", "space_group": "Pnma", "property": "altermagnetism and spin splitting", "method": {"name": "r²SCAN+U (U = 1 eV on Cr)", "program": "dft", "known_error": "Its classing of a given order agreed with a second analysis for all 137 antiferromagnets in our tests, and r²SCAN overstated the largest splitting by 40% in the one metal that we set against photoemission (Yang et al., arXiv:2405.12575)."}, "notes": ["In the calculated order, spins are opposed in all of the Cr–Cr pairs at 3.80 Å and in none at 3.84 Å. The real crystal's pattern can be another.", "A mean splitting is over a k-mesh with points where symmetry allows no splitting, which in our tests made it typically 5% too low, and can hide most of a small one.", "The remaining notes are on the crystal's structure and ground state.", "In our tests on oxides, the gap in r²SCAN with a U missed measured ones by 0.5 eV on average, and was about as often too wide as too narrow.", "r²SCAN+U can choose the wrong magnetic order, or give one to a crystal that really has none."], "structure": {"cell": {"a": 5.43, "b": 7.675, "c": 5.323}, "sites": [["Tl", "4c", 0.0477, 0.25, 0.4853], ["Cr", "4a", 0, 0, 0], ["O", "4c", 0.4525, 0.25, 0.6068], ["O", "8d", 0.2014, 0.5571, 0.699]], "relaxed_in": "r²SCAN+U (U = 1 eV on Cr)", "starting_structure": "a calculated one from the Materials Project"}, "values": {"is_altermagnet": true, "largest_spin_moment_within_a_sphere_μB": 2.41, "wave_type": "d", "mean_splitting_in_the_top_1_eV_of_filled_states_eV": 0.022, "mean_splitting_in_the_bottom_1_eV_of_empty_states_eV": 0.025, "largest_splitting_in_those_filled_states_eV": 0.118, "is_clearly_below_other_sorts_of_order": true, "best_other_order_less_best_altermagnet_meV_per_magnetic_atom": 3.6}, "measured": ["Measured: ordered moment 2.46 μB (for Cr, 1.5 K, neutron powder diffraction).", "Measured: ordered moment 2.46 μB (for Cr, at 1.5 K, by neutron diffraction, on a polycrystal)."], "ground_state": {"method": "r²SCAN+U", "program": "dft", "energy_above_hull_meV_per_atom": 50, "magnetic_order": "antiferromagnetic"}, "notes_on_the_results": {"notes": ["It is an altermagnet, of d-wave type. No translation or inversion takes one spin's atoms to the other's, but a twofold screw rotation does. So the two spins' bands are split, with a sign that changes across two surfaces through Γ. Of the orders that were searched, the best that isn't an altermagnet lies 3.6 meV per Cr higher. That compares the best order of each sort on the structure and k-points of the search's rougher runs, and so leaves out what each gains by relaxing. An order that alternates from cell to cell is no altermagnet. For each of the 7 distinct ways to double the cell, the one that is most like this order was also run, with no atom moved from this order's own relaxed structure. The lowest of those, which alternates across the (010) planes, lies 3.7 meV per Cr higher. The energy that is given for the best other order counts the lowest of the doubled cells too.", "The splittings leave out spin–orbit coupling, and are between each band and the same band of the other spin at its k-point. The largest splitting found in the top 1 eV of the filled states is 0.12 eV, between −0.66 and −0.54 eV from the valence top, at a point near k = (0.36, 0.1, 0.21). Bands are paired in order of energy, which understates a splitting where they cross. Here k is in the reciprocal axes of the conventional cell."]}, "run_times": {"this_property": ["r²SCAN+U single point, 8 runs (spin-polarised): from 19 s (20 atoms, 128 k-points) to 45 s (40 atoms, 64 k-points) on 16 vCPUs (AMD EPYC), summing to 4.4 min."]}}